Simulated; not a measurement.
{"series": "Core levels after a step on β-Si₃N₄(0001) with 6.0 NH₂ and 6.0 NH per nm²: NH₃ replaces one NMe₂ of grafted Hf(NMe₂)₄ after another", "what_changes": "the number of ligands already replaced", "about": "These values are gathered from the members' own records, and the series may have further members that aren't given here. A pair of members is compared in the methods that have both. The methods disagree on it if two put it in opposite orders, each by more than any stated margin, and it's otherwise too close to tell if one is within that margin. Signs are counted likewise. A percentage is null where the mean size is within the margin. Agreement between methods doesn't show that they're right.", "quantities": [{"quantity": "Hf 4f7/2 binding energy from the clean face's vacuum level, in eV", "methods_and_checks": ["Plane-wave PAW DFT in VASP 6.6.1, as the difference of total energies with and without a core hole, corrected on a surface for the hole's periodic images. Each functional takes the same structure, which r²SCAN+rVV10 in our DFT code relaxed, mostly from a learned potential's proposal. Each element's binding energies are tied to one measured line, so the functionals' agreement on their size shows little, and it's their changes between members that test them. The runs have a frozen core, and on our test molecules r²SCAN's 2p shifts of Al, Si, P and S were on average 6 to 7% larger than all-electron PySCF's, by up to 0.6 eV, and some metals' were off by as large a share or more. A small shift whose initial- and final-state parts nearly cancel can be off by a larger one. A member with unlike atoms of an element gives the sort that its note names. Unless the quantity names an element, that atom can be of another element from one member to the next, as the one that binds comes first. Outside metals each face has its own zero, its vacuum level, so a change of binding energy between faces includes that of their potentials, and spectra wouldn't show it as it stands. Members can differ in their site and coverage, and their own records have the known errors."], "members": [{"member": "0", "note": "4f7/2 of Hf in C4H14HfN3, bonded to 3 N, and to 2 N of the surface; its sort is unchecked against measurements", "r²SCAN": 19.08, "HSE06": 19.05, "PBEsol": 18.76}, {"member": "1", "note": "4f7/2 of Hf in C2H10HfN3, bonded to 3 N, and to 3 N of the surface; its sort is unchecked against measurements", "r²SCAN": 19.21, "HSE06": 19.15, "PBEsol": 18.88}], "agreement": {"margin": 0.1, "all methods": {"on_each_member's_sign": {"agree": 2, "disagree": 0}, "on_each_pair's_order": {"agree": 0, "disagree": 0, "too_close_to_tell": 1}}, "HSE06 against r²SCAN": {"on_each_member's_sign": {"agree": 2, "disagree": 0}, "on_each_pair's_order": {"agree": 0, "disagree": 0, "too_close_to_tell": 1}, "mean_difference": -0.045, "mean_absolute_difference_as_percent_of_the_mean_size": 0.2, "mean_absolute_difference_in_changes_between_members_as_percent_of_their_mean_size": 23.1}, "PBEsol against r²SCAN": {"on_each_member's_sign": {"agree": 2, "disagree": 0}, "on_each_pair's_order": {"agree": 1, "disagree": 0}, "mean_difference": -0.325, "mean_absolute_difference_as_percent_of_the_mean_size": 1.7, "mean_absolute_difference_in_changes_between_members_as_percent_of_their_mean_size": 7.7}}}, {"quantity": "N 1s binding energy from the clean face's vacuum level, in eV", "methods_and_checks": ["Plane-wave PAW DFT in VASP 6.6.1, as the difference of total energies with and without a core hole, corrected on a surface for the hole's periodic images. Each functional takes the same structure, which r²SCAN+rVV10 in our DFT code relaxed, mostly from a learned potential's proposal. Each element's binding energies are tied to one measured line, so the functionals' agreement on their size shows little, and it's their changes between members that test them. The runs have a frozen core, and on our test molecules r²SCAN's 2p shifts of Al, Si, P and S were on average 6 to 7% larger than all-electron PySCF's, by up to 0.6 eV, and some metals' were off by as large a share or more. A small shift whose initial- and final-state parts nearly cancel can be off by a larger one. A member with unlike atoms of an element gives the sort that its note names. Unless the quantity names an element, that atom can be of another element from one member to the next, as the one that binds comes first. Outside metals each face has its own zero, its vacuum level, so a change of binding energy between faces includes that of their potentials, and spectra wouldn't show it as it stands. Members can differ in their site and coverage, and their own records have the known errors."], "members": [{"member": "0", "note": "1s of N in C4H14HfN3, bonded to 2 H and Hf; its sort is unchecked against measurements", "r²SCAN": 401.17, "HSE06": 401.18, "PBEsol": 401.24}, {"member": "1", "note": "1s of N in C2H10HfN3, bonded to 2 C and Hf; its sort is unchecked against measurements", "r²SCAN": 401.24, "HSE06": 401.26, "PBEsol": 401.43}], "agreement": {"margin": 0.1, "all methods": {"on_each_member's_sign": {"agree": 2, "disagree": 0}, "on_each_pair's_order": {"agree": 0, "disagree": 0, "too_close_to_tell": 1}}, "HSE06 against r²SCAN": {"on_each_member's_sign": {"agree": 2, "disagree": 0}, "on_each_pair's_order": {"agree": 0, "disagree": 0, "too_close_to_tell": 1}, "mean_difference": 0.015, "mean_absolute_difference_as_percent_of_the_mean_size": 0.0, "mean_absolute_difference_in_changes_between_members_as_percent_of_their_mean_size": null}, "PBEsol against r²SCAN": {"on_each_member's_sign": {"agree": 2, "disagree": 0}, "on_each_pair's_order": {"agree": 0, "disagree": 0, "too_close_to_tell": 1}, "mean_difference": 0.13, "mean_absolute_difference_as_percent_of_the_mean_size": 0.0, "mean_absolute_difference_in_changes_between_members_as_percent_of_their_mean_size": null}}}, {"quantity": "C 1s binding energy from the clean face's vacuum level, in eV", "methods_and_checks": ["Plane-wave PAW DFT in VASP 6.6.1, as the difference of total energies with and without a core hole, corrected on a surface for the hole's periodic images. Each functional takes the same structure, which r²SCAN+rVV10 in our DFT code relaxed, mostly from a learned potential's proposal. Each element's binding energies are tied to one measured line, so the functionals' agreement on their size shows little, and it's their changes between members that test them. The runs have a frozen core, and on our test molecules r²SCAN's 2p shifts of Al, Si, P and S were on average 6 to 7% larger than all-electron PySCF's, by up to 0.6 eV, and some metals' were off by as large a share or more. A small shift whose initial- and final-state parts nearly cancel can be off by a larger one. A member with unlike atoms of an element gives the sort that its note names. Unless the quantity names an element, that atom can be of another element from one member to the next, as the one that binds comes first. Outside metals each face has its own zero, its vacuum level, so a change of binding energy between faces includes that of their potentials, and spectra wouldn't show it as it stands. Members can differ in their site and coverage, and their own records have the known errors."], "members": [{"member": "0", "note": "1s of C in C4H14HfN3, bonded to 3 H and N; its sort is unchecked against measurements", "r²SCAN": 289.19, "HSE06": 289.19, "PBEsol": 289.2}, {"member": "1", "note": "1s of C in C2H10HfN3, bonded to 3 H and N; its sort is unchecked against measurements", "r²SCAN": 289.14, "HSE06": 289.13, "PBEsol": 289.12}], "agreement": {"margin": 0.1, "all methods": {"on_each_member's_sign": {"agree": 2, "disagree": 0}, "on_each_pair's_order": {"agree": 0, "disagree": 0, "too_close_to_tell": 1}}, "HSE06 against r²SCAN": {"on_each_member's_sign": {"agree": 2, "disagree": 0}, "on_each_pair's_order": {"agree": 0, "disagree": 0, "too_close_to_tell": 1}, "mean_difference": -0.005, "mean_absolute_difference_as_percent_of_the_mean_size": 0.0, "mean_absolute_difference_in_changes_between_members_as_percent_of_their_mean_size": null}, "PBEsol against r²SCAN": {"on_each_member's_sign": {"agree": 2, "disagree": 0}, "on_each_pair's_order": {"agree": 0, "disagree": 0, "too_close_to_tell": 1}, "mean_difference": -0.005, "mean_absolute_difference_as_percent_of_the_mean_size": 0.0, "mean_absolute_difference_in_changes_between_members_as_percent_of_their_mean_size": null}}}, {"quantity": "shift from the substrate's own line, of a surface atom that the species has changed, in eV", "methods_and_checks": ["Plane-wave PAW DFT in VASP 6.6.1, as the difference of total energies with and without a core hole, corrected on a surface for the hole's periodic images. Each functional takes the same structure, which r²SCAN+rVV10 in our DFT code relaxed, mostly from a learned potential's proposal. Each element's binding energies are tied to one measured line, so the functionals' agreement on their size shows little, and it's their changes between members that test them. The runs have a frozen core, and on our test molecules r²SCAN's 2p shifts of Al, Si, P and S were on average 6 to 7% larger than all-electron PySCF's, by up to 0.6 eV, and some metals' were off by as large a share or more. A small shift whose initial- and final-state parts nearly cancel can be off by a larger one. A member with unlike atoms of an element gives the sort that its note names. Unless the quantity names an element, that atom can be of another element from one member to the next, as the one that binds comes first. Outside metals each face has its own zero, its vacuum level, so a change of binding energy between faces includes that of their potentials, and spectra wouldn't show it as it stands. Members can differ in their site and coverage, and their own records have the known errors."], "members": [{"member": "0", "note": "1s of surface N bonded to H and Si, and to Hf of the species; its sort is unchecked against measurements", "r²SCAN": -0.17, "HSE06": -0.15, "PBEsol": -0.16}, {"member": "1", "note": "1s of surface N bonded to H and Si, and to Hf of the species; its sort is unchecked against measurements", "r²SCAN": -0.23, "HSE06": -0.22, "PBEsol": -0.21}], "agreement": {"margin": 0.1, "all methods": {"on_each_member's_sign": {"agree": 2, "disagree": 0}, "on_each_pair's_order": {"agree": 0, "disagree": 0, "too_close_to_tell": 1}}, "HSE06 against r²SCAN": {"on_each_member's_sign": {"agree": 2, "disagree": 0}, "on_each_pair's_order": {"agree": 0, "disagree": 0, "too_close_to_tell": 1}, "mean_difference": 0.015, "mean_absolute_difference_as_percent_of_the_mean_size": 7.5, "mean_absolute_difference_in_changes_between_members_as_percent_of_their_mean_size": null}, "PBEsol against r²SCAN": {"on_each_member's_sign": {"agree": 2, "disagree": 0}, "on_each_pair's_order": {"agree": 0, "disagree": 0, "too_close_to_tell": 1}, "mean_difference": 0.015, "mean_absolute_difference_as_percent_of_the_mean_size": 7.5, "mean_absolute_difference_in_changes_between_members_as_percent_of_their_mean_size": null}}}]}